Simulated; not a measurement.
{"formula": "RbPu(SO4)2", "space_group": "P2/c", "property": "magnetic ground state among collinear orders", "method": {"name": "r²SCAN+U (U = 1 eV on Pu)", "program": "dft", "known_error": "Our tests don't give its error for the magnetic order of a compound of Np or Pu, and it can choose the wrong order, or give one to a crystal that really has none."}, "notes": ["The moments are spins alone, and a site's is that within a sphere whose radius is about 0.4 of its atom's shortest bond.", "The values with spin–orbit coupling rest on a further run, with no atom moved and the spins started along c. All the others leave it out. A small change in an actinide's spin doesn't show that the coupling matters little.", "The moments on plutonium are the spins alone, without the orbital moment, which opposes the spin and is usually as large or larger. The real moments on plutonium, and their order, may be quite different, or they may vanish. With five 5f electrons plutonium's real moment is about 1 μB at most, and with six it is zero, so a larger spin here doesn't mean a larger real moment.", "With spin–orbit coupling a gap in r²SCAN+U is usually too narrow, so it needn't be nearer the real one than the gap without."], "caution": "Some of these results are doubtful; see the notes after them.", "structure": {"cell": {"a": 8.911, "b": 5.283, "c": 7.941, "beta": 94.94}, "sites": [["Rb", "2e", 0, 0.1999, 0.25], ["Pu", "2f", 0.5, 0.1268, 0.25], ["S", "4g", 0.2765, 0.305, 0.8441], ["O", "4g", 0.1378, 0.2923, 0.9257], ["O", "4g", 0.274, 0.1348, 0.6945], ["O", "4g", 0.3084, 0.4317, 0.2937], ["O", "4g", 0.4112, 0.211, 0.9568]], "relaxed_in": "r²SCAN+U (U = 1 eV on Pu)", "starting_structure": "a guess, made by putting other elements into another crystal's structure, and relaxing or resizing it with learned potentials"}, "values": {"magnetic_order": "antiferromagnetic", "kind_of_order_is_decided_in_this_method": true, "net_moment_μB_per_formula_unit": 0.0, "site_moments_μB": {"Pu": [4.49, -4.49]}, "with_spin_orbit": {"sizes_of_spin_moments_μB": {"Pu": 4.34}}, "without_it_on_the_same_k_points": {"sizes_of_spin_moments_μB": {"Pu": 4.49}}, "list_of_orders": [{"order": "the ground state's order (spins opposed in all of the Pu–Pu pairs at 4.19 Å, none at 5.28 Å and all at 8.91 Å)", "energy_meV_per_magnetic_atom": -1.1}, {"order": "spins opposed in all of the Pu–Pu pairs at 4.19 Å, none at 5.28 Å and none at 8.91 Å", "energy_meV_per_magnetic_atom": -0.9}, {"order": "spins opposed in all of the Pu–Pu pairs at 4.19 Å, all at 5.28 Å and none at 8.91 Å", "energy_meV_per_magnetic_atom": -0.9}, {"order": "spins opposed in all of the Pu–Pu pairs at 4.19 Å, all at 5.28 Å and all at 8.91 Å", "energy_meV_per_magnetic_atom": -0.9}, {"order": "parallel spins", "energy_meV_per_magnetic_atom": 0}]}, "ground_state": {"method": "r²SCAN+U", "program": "dft", "energy_above_hull_meV_per_atom": 0}, "notes_on_the_results": {"notes": ["By their coarse meshes of k-points, the list's energies can be several meV off.", "Spins are opposed in all of the Pu–Pu pairs at 4.19 Å and in none at 5.28 Å. The spins form alternating (1 0 −2) layers, 3.7 Å apart.", "This is the lowest state found from 12 collinear starts. The list's distances and energies, per Pu, are from rougher runs with fewer k-points, on the structure relaxed from parallel spins. With the full k-points, and relaxed only where that promised a gain, this state lies 1.0 meV per Pu below parallel spins. Relaxing this order promised next to no gain, so its structure is the one to which the parallel start relaxed. The list leaves out further states, from −0.5 up.", "The electrons with a U may settle in several states, and this is the lowest that a search found in this cell.", "The ground state's band edges weren't searched for again with spin–orbit coupling, so its gap with that may be too wide."]}}